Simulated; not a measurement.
{"formula": "K2Ce(PO4)2", "space_group": "P2_1/c", "property": "effective masses", "method": {"name": "r²SCAN without spin–orbit coupling or phonons, as the bare bands' conductivity masses, averaged over each edge's carriers at 300 K", "program": "The DFT code and BoltzTraP2 26.3.1"}, "notes": ["A carrier's mass is the harmonic mean over directions.", "The distance to the next band is the least at one k-point, among the states within 0.1 eV of the edge.", "A density-of-states mass gives the effective density of states at 300 K, and can lie under the conductivity mass where a band isn't parabolic.", "Values are capped at 50 mₑ. A heavier mass is only rough, and the interpolation's noise can make it far too light.", "Coordinates of k are in the reciprocal axes of the conventional cell.", "The remaining notes are on the crystal's structure and ground state.", "The gap in r²SCAN is typically 20 to 30% too narrow, by our tests."], "caution": "Some of these results are doubtful; see the notes after them.", "structure": {"cell": {"a": 7.631, "b": 10.898, "c": 9.583, "beta": 117.09}, "sites": [["K", "4e", 0.1477, 0.1278, 0.0454], ["K", "4e", 0.3339, 0.1158, 0.4558], ["Ce", "4e", 0.2562, 0.6394, 0.2806], ["P", "4e", 0.0655, 0.6383, 0.8539], ["P", "4e", 0.4642, 0.6304, 0.6375], ["O", "4e", 0.0282, 0.0203, 0.7371], ["O", "4e", 0.0347, 0.2467, 0.2457], ["O", "4e", 0.0547, 0.6426, 0.0106], ["O", "4e", 0.2446, 0.6056, 0.5284], ["O", "4e", 0.2797, 0.6486, 0.8808], ["O", "4e", 0.4381, 0.0217, 0.7498], ["O", "4e", 0.4478, 0.1434, 0.9786], ["O", "4e", 0.4934, 0.7494, 0.7319]], "relaxed_in": "r²SCAN", "starting_structure": "a calculated one from the Materials Project"}, "values": {"electron_mass_mₑ": "over 50", "electron_masses_by_direction_mₑ": {"along b": "over 50", "at 8° from c": "over 50", "at 8° from the normal to the bc plane": "over 50"}, "electron_density_of_states_mass_mₑ": 44, "effective_density_of_conduction_states_at_300_K_per_cm3": 7.3e+21, "conduction_bottom_at": "Γ", "distance_to_the_next_conduction_band_eV": 0.0, "hole_mass_mₑ": 17, "hole_masses_by_direction_mₑ": {"along b": 12, "at 2° from c": 15, "at 2° from the normal to the bc plane": 34}, "hole_density_of_states_mass_mₑ": 17, "effective_density_of_valence_states_at_300_K_per_cm3": 1.7e+21, "valence_top_at": "zone-boundary point k = (0.5, 0.5, 0)", "distance_to_the_next_valence_band_eV": 0.0}, "ground_state": {"method": "r²SCAN", "program": "dft", "energy_above_hull_meV_per_atom": 0, "magnetic_order": "none"}, "notes_on_the_results": {"notes": ["The conduction band comes within 0.02 eV of its bottom at a point near k = (0.15, 0, 0.05) too.", "Electrons, whose edge lies at Γ: 320 mₑ along b, 460 at 8° from c and 940 at 8° from the normal to the bc plane, with a harmonic mean of 470. Their band comes within 0.02 eV of that edge at a point near k = (0.15, 0, 0.05), where the gap counts as direct. Their density-of-states mass, with all bands and valleys, is 44.1 mₑ. At the edge's own wavevector, the next band lies 0.02 eV higher. Among the states within 0.1 eV of the edge, that vertical distance falls to zero.", "The valence band comes within 0.02 eV of its top at a point near k = (0.15, 0, 0.05) too.", "Two bands meet at the valence top, to within 5 meV.", "With spin–orbit coupling the conduction bottom is at the zone-boundary point k = (0.5, 0, 0), so the electrons' masses may differ from these.", "The gap of these bands, 1.76 eV, is well under HSE06's with spin–orbit coupling, 2.97, so their edges may be other states than the real ones, or have other shapes.", "The conduction band may be cerium's 4f, which r²SCAN misplaces.", "The remaining notes are on the crystal's structure and ground state.", "Learned potentials relaxed some other structures of this formula and put them higher, and DFT didn't calculate them, so one may still be lower."], "on_the_method": {"known_error": "We have no test on bands as narrow as its electrons' and holes', whose masses depend strongly on the functional, and whose real carriers often hop as small polarons."}}, "run_times": {"this_property": ["r²SCAN single point with band energies, 6 runs (52 atoms, 20 k-points): from 13 s (bands at 1 k-point) to 2.8 min (bands at 320 k-points) on 16 vCPUs, summing to 6.8 min.", "BoltzTraP2, band interpolation and Boltzmann transport (52 atoms, 44 bands, 200 irreducible k-points): 9 s on 4 vCPUs (AMD EPYC).", "Together these used 1.8 vCPU-hours."]}}